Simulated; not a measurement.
{"formula": "C4H6BCrF5N2", "space_group": "C2/c", "property": "relaxed structure and formation energy", "method": {"name": "r²SCAN+rVV10", "program": "dft", "known_error": "On molecular and organic crystals with hydrogen in our tests, none with a Hubbard U, it put 14 formation energies 0.1 eV per atom below their measured enthalpies, and made volumes 5% too small, on average. Its competing phases and elements may have used any of our builds. Put on one zero, their energies agreed within 0.13 meV per atom in nine of ten, but about one magnetic run in fifty ended in another state."}, "notes": ["The hull is built from a list of measured and predicted phases of these elements, in the same method. Most of those were relaxed by a learned potential and then loosely by DFT, which in a few left the potential's cell as it was.", "In our tests the cohesive energies of 22 transition metals missed by 0.4 eV per atom on average, and a compound carries its elements' errors in proportion.", "The formation energy leaves out zero-point energy, which matters with so much hydrogen.", "An organic compound can lie far above the hull and still keep, since its bonds change only over high barriers.", "The groups are judged by their atoms' distances, and leave out bonds to metals.", "A label such as C1 counts that element's sites, in the structure's order.", "Our list of phases has no other structure of this formula, so none was compared.", "Without a U, the gap in r²SCAN+rVV10 of a compound with moments on an open d shell can be several times too narrow.", "r²SCAN+rVV10 can choose the wrong magnetic order, or give one to a crystal that really has none."], "values": {"formation_energy_eV_per_atom": -1.13, "energy_above_hull_meV_per_atom": 231, "cohesive_energy_eV_per_atom": 4.76, "band_gap_eV": 2.02, "gap_is_direct": false, "least_direct_gap_eV": 2.03, "density_g_per_cm3": 1.96, "volume_Å3_per_atom": 10.72, "magnetic_order": "antiferromagnetic", "kind_of_order_is_decided_in_this_method": true, "net_moment_μB_per_formula_unit": 0.0, "covalent_groups_of_non_metals_per_formula_unit": {"BF4": 1, "C2H3N": 2}, "dimensions_of_bonding": 1, "is_polar": false, "nearest_neighbours_Å": {"C–H": 1.09, "C–N": 1.15, "B–F": 1.39, "Cr–F": 1.95}, "neighbours": {"Cr": "4 F (2 at 1.95 and 2 at 2.44 Å) and 2 N at 2.04 Å [CrF₄N₂ octahedron, uneven bonds, angles 84 to 96°]", "B": "4 F (2 at 1.39 and 2 at 1.42 Å)", "C1": "3 H at 1.09 Å and 1 C at 1.43 Å", "C2": "1 N at 1.15 Å and 1 C at 1.43 Å (N–C–C 178°)", "N": "1 C at 1.15 Å and 1 Cr at 2.04 Å (C–N–Cr 158°)", "H1, H2 and H3": "1 C at 1.09 Å", "F1": "2 Cr at 1.95 Å (132° apart)", "F2": "1 B at 1.42 Å and 1 Cr at 2.44 Å (B–F–Cr 132°)", "F3": "1 B at 1.39 Å"}, "shortest_distances_of_other_pairs_Å": {"Cr–Cr": 3.55}, "lowest_mixture_of_other_formulas": [{"formula": "NH4CrF4", "space_group": "P4_2/mbc", "share_of_atoms": 0.526, "formation_energy_eV_per_atom": -1.865, "structure_is_by_analogy": true}, {"formula": "C", "share_of_atoms": 0.197}, {"formula": "BNH3F3", "space_group": "Pbca", "share_of_atoms": 0.14, "formation_energy_eV_per_atom": -1.88, "structure_is_from": "the Materials Project"}, {"formula": "BN", "space_group": "P6_3/mmc", "share_of_atoms": 0.07, "formation_energy_eV_per_atom": -1.409, "structure_is_from": "the Materials Project"}, {"formula": "CH4", "space_group": "I-43m", "share_of_atoms": 0.066, "formation_energy_eV_per_atom": -0.258, "structure_is_from": "the Materials Project"}], "energy_above_that_mixture_meV_per_atom": 231}, "measured": ["Measured: volume 12.16 Å³/atom (300 K, diffraction)."], "structure": {"cell": {"a": 11.542, "b": 9.941, "c": 7.103, "beta": 91.32}, "sites": [["Cr", "4a", 0, 0, 0], ["B", "4e", 0, 0.3082, 0.25], ["C", "8f", 0.1668, 0.3239, 0.7541], ["C", "8f", 0.2423, 0.1089, 0.1421], ["N", "8f", 0.1666, 0.0581, 0.061], ["H", "8f", 0.0928, 0.3092, 0.8444], ["H", "8f", 0.141, 0.3844, 0.6323], ["H", "8f", 0.1985, 0.2261, 0.7082], ["F", "4e", 0, 0.9201, 0.25], ["F", "8f", 0.0503, 0.2247, 0.3918], ["F", "8f", 0.0865, 0.3867, 0.1732]], "relaxed_in": "r²SCAN+rVV10", "before_relaxation": {"source": "a calculated one from the Open Quantum Materials Database", "space_group": "C2/c", "cell": {"a": 11.576, "b": 9.996, "c": 6.89, "beta": 93.92}, "sites": [["Cr", "4a", 0, 0, 0], ["B", "4e", 0, 0.3011, 0.25], ["C", "8f", 0.1539, 0.3416, 0.7567], ["C", "8f", 0.2478, 0.0964, 0.1452], ["N", "8f", 0.166, 0.0485, 0.0663], ["H", "8f", 0.092, 0.315, 0.8634], ["H", "8f", 0.1133, 0.4122, 0.6513], ["H", "8f", 0.1808, 0.2512, 0.6823], ["F", "4e", 0, 0.9084, 0.25], ["F", "8f", 0.0559, 0.2186, 0.3957], ["F", "8f", 0.0845, 0.3801, 0.169]]}}, "notes_on_the_results": {"notes": ["DFT reaches this structure both by itself and after a learned potential has taken the relaxation's first steps. No distortion of lower symmetry was looked for, except any that an order of spins or orbitals brings, so the crystal may be unstable against one.", "Through its 2 N and 4 F, Cr shares corners with 2 Cr (Cr–F–Cr 132°) and 2 B. Through its 4 F, B shares corners with 2 Cr. That count leaves out C.", "The strongest bonds, judged by their lengths, form chains, and the shortest contact between those is H–F at 2.38 Å. Between atoms other than H it is C–F at 3.02 Å.", "The formation energy is relative to antiferromagnetic bcc Cr, α-rhombohedral B, graphite, N₂ molecules, H₂ molecules and F₂ molecules.", "The band gap is indirect, from the zone-boundary point k = (1, 0, −0.5) to the zone-boundary point k = (0.5, 0.5, 0). The least direct gap lies at the zone-boundary point k = (0.5, 0.5, 0). Here k is in the reciprocal axes of the conventional cell."]}, "run_times": {"relaxation_and_ground_state": ["The learned potential PET-OMat, first guess at the structure, which DFT may not use (38 atoms): 27 s on 4 vCPUs (Intel Xeon).", "r²SCAN+rVV10 single point, 2 runs (38 atoms, 24 k-points, spin-polarised): 21 s each on 4 vCPUs.", "r²SCAN+rVV10 single point, 9 runs (light settings): from 6 s (38 atoms, 24 k-points) to 18 s (76 atoms, 16 k-points, spin-polarised) on 16 vCPUs (AMD EPYC), summing to 1.7 min.", "r²SCAN+rVV10 relaxation, 3 runs (38 atoms, spin-polarised): from 15 s (96 k-points, 2 steps) to 78 s (24 k-points, 16 steps) on 16 vCPUs (AMD EPYC), summing to 2.0 min.", "r²SCAN+rVV10 relaxation, 3 runs (38 atoms, spin-polarised): from 18 s (24 k-points, 2 steps) to 84 s (24 k-points, 10 steps) on 4 vCPUs, summing to 2.2 min.", "r²SCAN+rVV10 single point with band energies, 2 runs (38 atoms, 96 k-points, spin-polarised): 27 s (bands at 77 k-points) and 34 s (bands at 138 k-points) on 16 vCPUs (AMD EPYC).", "Together these used 89 vCPU-minutes."]}}